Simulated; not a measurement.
{"formula": "NbMnCoIr", "space_group": "Pmmm", "property": "relaxed structure and formation energy", "method": {"name": "r²SCAN", "program": "dft", "known_error": "On magnetic metals in our tests, it missed measured formation enthalpies by 0.08 eV per atom and volumes by 2% on average. Its competing phases and elements may have used any of our builds. Put on one zero, their energies agreed within 0.13 meV per atom in nine of ten, but about one magnetic run in fifty ended in another state."}, "notes": ["A learned potential took the relaxation's first steps, and DFT finished it. No distortion of lower symmetry was looked for, except any that an order of spins or orbitals brings, so the crystal may be unstable against one.", "The values with spin–orbit coupling rest on a further run, with no atom moved and the spins started along c. All the others leave it out.", "The hull is built from a list of measured and predicted phases of these elements, in the same method. Most of those were relaxed by a learned potential and then loosely by DFT, which in a few left the potential's cell as it was.", "In our tests the cohesive energies of 22 transition metals missed by 0.4 eV per atom on average, and a compound carries its elements' errors in proportion.", "The states at the Fermi level are averaged over about 0.1 eV.", "Our list of phases has no other structure of this formula, so none was compared.", "r²SCAN puts the magnetic metals Cr, Fe and Co too low in energy beside many of their compounds, so one that has been made can seem unstable, most of all where that element is among its competing phases. In our tests, the formation energies of CoSb, Co₂P, Zr₂Co, HfCo₂, FeGe, FeSi and Cr₃Si lay about 0.1 to 0.2 eV per atom above measured ones, but those of Pt's alloys with Cr or Fe (CrPt₃, FePt, FePt₃ and Fe₃Pt) lay about as far below.", "r²SCAN can give a metal moments that are too large, or that the real one lacks, and can choose the wrong order."], "caution": "Some of these results are doubtful; see the notes after them.", "structure": {"cell": {"a": 4.347, "b": 3.106, "c": 4.299}, "sites": [["Nb", "1a", 0, 0, 0], ["Mn", "1d", 0.5, 0, 0.5], ["Co", "1f", 0.5, 0.5, 0], ["Ir", "1g", 0, 0.5, 0.5]], "relaxed_in": "r²SCAN", "before_relaxation": {"source": "a calculated one from the Alexandria database", "space_group": "Pmmm", "cell": {"a": 3.77, "b": 3.778, "c": 3.843}, "sites": [["Nb", "1a", 0, 0, 0], ["Mn", "1d", 0.5, 0, 0.5], ["Co", "1f", 0.5, 0.5, 0], ["Ir", "1g", 0, 0.5, 0.5]]}}, "values": {"formation_energy_eV_per_atom": -0.322, "energy_above_hull_meV_per_atom": 73, "cohesive_energy_eV_per_atom": 5.7, "band_gap_eV": 0.0, "states_at_fermi_level_per_eV_per_atom": 0.45, "unenhanced_sommerfeld_coefficient_mJ_per_K2_per_mol_of_atoms": 1.06, "density_g_per_cm3": 11.42, "volume_Å3_per_atom": 14.51, "magnetic_order": "ferromagnetic", "kind_of_order_is_decided_in_this_method": true, "net_moment_μB_per_formula_unit": 5.71, "formation_energy_with_spin_orbit_eV_per_atom": -0.321, "band_gap_with_spin_orbit_eV": 0.0, "states_at_fermi_level_with_spin_orbit_per_eV_per_atom": 0.46, "dimensions_of_bonding": 3, "is_polar": false, "nearest_neighbours_Å": {"Mn–Co": 2.65, "Nb–Ir": 2.65}, "neighbours": {"Nb": "4 Ir at 2.65 Å, 4 Co at 2.67 Å, 4 Mn at 3.06 Å and 2 Nb at 3.11 Å", "Mn": "4 Co at 2.65 Å, 4 Ir at 2.67 Å, 4 Nb at 3.06 Å and 2 Mn at 3.11 Å", "Co": "4 Mn at 2.65 Å, 4 Nb at 2.67 Å, 4 Ir at 3.06 Å and 2 Co at 3.11 Å", "Ir": "4 Nb at 2.65 Å, 4 Mn at 2.67 Å, 4 Co at 3.06 Å and 2 Ir at 3.11 Å"}, "lowest_mixture_of_other_formulas": [{"formula": "NbMnCo2", "space_group": "Fm-3m", "share_of_atoms": 0.333, "formation_energy_eV_per_atom": -0.229, "structure_is_from": "our own calculations"}, {"formula": "Mn2Co", "space_group": "I4/mmm", "share_of_atoms": 0.25, "formation_energy_eV_per_atom": -0.227, "structure_is_from": "our own calculations"}, {"formula": "NbIr", "space_group": "Cmcm", "share_of_atoms": 0.25, "formation_energy_eV_per_atom": -0.59}, {"formula": "NbIr3", "space_group": "P6_3/mmc", "share_of_atoms": 0.167, "formation_energy_eV_per_atom": -0.687, "structure_is_by_analogy": true}], "energy_above_that_mixture_meV_per_atom": 73}, "notes_on_the_results": {"notes": ["The crystal's relaxation moved far from the starting structure.", "The formation energy is relative to bcc Nb, antiferromagnetic δ-Mn (lower in r²SCAN than its usual form), ferromagnetic fcc Co (lower in r²SCAN than its usual form) and fcc Ir.", "The NbIr₃ in the mixture lies 9 meV per atom below a measured form, which is in space group Pm-3m (COD 1538111)."]}, "run_times": {"relaxation_and_ground_state": ["The learned potential PET-OMat, first guess at the structure, which DFT may not use (4 atoms): 10 s on 4 vCPUs (AMD EPYC).", "r²SCAN single point, 4 runs (4 atoms, spin-polarised): from 12 s (144 k-points) to 32 s (686 k-points, light settings) on 4 vCPUs (AMD EPYC), summing to 92 s.", "r²SCAN relaxation, 6 runs (spin-polarised): from 9 s (4 atoms, 648 k-points, 4 steps) to 37 s (8 atoms, 7×7×7 k-mesh, 11 steps) on 16 vCPUs (AMD EPYC), summing to 2.1 min.", "r²SCAN single point, 17 runs (spin-polarised, light settings): from 11 s (4 atoms, 560 k-points) to 26 s (8 atoms, 7×7×7 k-mesh) on 4 vCPUs (AMD EPYC), summing to 5.3 min.", "r²SCAN single point, 2 runs (spin-polarised): 13 s (8 atoms, 780 k-points) and 15 s (16 atoms, 140 k-points, light settings) on 16 vCPUs (AMD EPYC).", "r²SCAN single point with band energies (4 atoms, 3,630 k-points, bands at 570 k-points, spin-polarised): 21 s on 16 vCPUs (AMD EPYC).", "r²SCAN single point with density of states (4 atoms, 2,662 k-points, spin-polarised): 16 s on 16 vCPUs (AMD EPYC).", "r²SCAN+SOC single point with density of states (4 atoms, 2,662 k-points): 47 s on 16 vCPUs (AMD EPYC).", "Together these used 92 vCPU-minutes."]}}